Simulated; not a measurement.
{"formula": "K2HgSnSe4", "space_group": "I-42m", "property": "spin–orbit splittings at the band edges", "method": {"name": "r²SCAN with spin–orbit coupling", "program": "dft", "known_error": "In our tests on 11 semiconductors with no atom heavier than tellurium, r²SCAN's split-off energies were typically 5% under the measured ones (in Carrier and Wei, arXiv:cond-mat/0403409), while its gaps are usually too narrow, and its spin splittings have had only one test against measurement (Sakano et al., arXiv:1205.3005)."}, "notes": ["The bands, and so the gap, were made self-consistent with spin–orbit coupling, with no atom moved.", "Coordinates of k are in the reciprocal axes of the conventional cell.", "The remaining notes are on the crystal's structure and ground state.", "The gap in r²SCAN+rVV10 is typically 20 to 30% too narrow, by our tests."], "values": {"r²SCAN_gap_without_the_coupling_eV": 1.95, "r²SCAN_gap_with_the_coupling_eV": 1.86, "valence_top_at": "Γ", "conduction_bottom_at": "near k = (0.01, 0, 0.52)", "valence_spin_splitting_meV": 0, "valence_spin_splitting_coefficient_α_eV_Å": 0.05, "conduction_spin_splitting_meV": 1}, "measured": ["Measured on K2HgSnSe4 (tetragonal): band gap 2.01 eV."], "structure": {"cell": {"a": 8.007, "c": 6.995}, "sites": [["K", "4c", 0, 0.5, 0], ["Hg", "2a", 0, 0, 0], ["Sn", "2b", 0, 0, 0.5], ["Se", "8i", 0.1743, 0.1743, 0.2685]], "relaxed_in": "r²SCAN+rVV10", "starting_structure": "a calculated one from the Alexandria database"}, "ground_state": {"method": "r²SCAN+rVV10", "program": "dft", "energy_above_hull_meV_per_atom": 0, "magnetic_order": "none"}, "notes_on_the_results": {"notes": ["Without the coupling, neither edge is a threefold level that lies clear of the other bands, so no split-off energy is given.", "Spins at the valence edge: the band's two branches lie within 1 meV of each other. Near Γ they part by 2αk, with a linear coefficient α of 0.05 eV Å across [0 0 1] and next to nothing along it. The two branches carry next to no spin.", "Spins at the conduction edge: the band's two branches lie 1.2 meV apart. The edge is a valley away from the k-points at which time reversal makes them meet, so it has no linear coefficient.", "The remaining notes are on the crystal's structure and ground state.", "The crystal's relaxation began in space group C2 with 8 atoms in the primitive cell, and ended within 0.03 Å of the higher symmetry of space group I-42m."]}, "run_times": {"this_property": ["r²SCAN single point, 2 runs (8 atoms): 7 s (45 k-points) and 17 s (192 k-points) on 4 vCPUs (Intel Xeon).", "r²SCAN single point with band energies, 3 runs (8 atoms, 45 k-points): from 8 s (bands at 15 k-points) to 22 s (bands at 99 k-points) on 4 vCPUs (Intel Xeon), summing to 48 s.", "r²SCAN+SOC single point with band energies (8 atoms, 45 k-points, with a search for the band edges over many further k-points): 50 s on 16 vCPUs (Intel Xeon).", "Together these used 18 vCPU-minutes."]}}